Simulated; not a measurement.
{"formula": "CaMn2Al9", "space_group": "P6/mmm", "property": "magnetic ordering temperature, exchange couplings and magnons", "method": {"name": "r²SCAN linear response, with a classical Monte Carlo", "program": "The DFT code and UppASD 6.0.2"}, "notes": ["These values belong to the calculated collinear order, which may well not be the real one, and another order would have others.", "The spins are turned slightly, with all the electrons free to relax, and the energy is mapped on E = −Σ J e·e over pairs of unit vectors, so a positive J favours parallel spins.", "The response is on a k-mesh of 216 points, with 252 empty bands and a smearing of 0.1 eV.", "The model leaves out anisotropy, which can hold a collinear order against a small gain.", "The Curie–Weiss temperature is much rougher than an ordering temperature, and can have the wrong sign where couplings compete.", "A coupling's neighbours are the number of such pairs that an atom of its first site has, on average.", "The remaining notes are on the crystal's structure and ground state.", "r²SCAN can give a metal moments that are too large, or that the real one lacks, and can choose the wrong order."], "caution": "Some of these results are doubtful; see the notes after them.", "values": {"neel_temperature_K": null, "mean_field_temperature_K": null, "curie_weiss_temperature_K": 374, "model_keeps_the_order": false, "magnon_bandwidth_meV": null, "mean_spins_with_what_they_induce_μB": {"Mn": 1.89}, "chief_couplings": [{"pair": "Mn–Mn", "distance_Å": 3.04, "neighbours": 2, "spins": "parallel", "J_meV": 78.9}, {"pair": "Mn–Mn", "distance_Å": 5.01, "neighbours": 1, "spins": "parallel", "J_meV": -10.2}, {"pair": "Mn–Mn", "distance_Å": 5.01, "neighbours": 2, "spins": "opposed", "J_meV": -5.1}, {"pair": "Mn–Mn", "distance_Å": 5.86, "neighbours": 6, "spins": "67% opposed", "J_meV": -2.5}, {"pair": "Mn–Mn", "distance_Å": 6.07, "neighbours": 2, "spins": "parallel", "J_meV": -7.3}, {"pair": "Mn–Mn", "distance_Å": 7.87, "neighbours": 2, "spins": "parallel", "J_meV": 11.1}, {"pair": "Mn–Mn", "distance_Å": 7.87, "neighbours": 4, "spins": "opposed", "J_meV": 7.8}, {"pair": "Mn–Mn", "distance_Å": 8.68, "neighbours": 2, "spins": "parallel", "J_meV": -7.6}, {"pair": "Mn–Mn", "distance_Å": 8.68, "neighbours": 4, "spins": "opposed", "J_meV": -4.9}, {"pair": "Mn–Mn", "distance_Å": 12.14, "neighbours": 2, "spins": "parallel", "J_meV": -4.5}]}, "structure": {"cell": {"a": 8.678, "c": 3.036}, "sites": [["Ca", "1a", 0, 0, 0], ["Mn", "2c", "1/3", "2/3", 0], ["Al", "3f", 0.5, 0, 0], ["Al", "6m", 0.1902, 0.3804, 0.5]], "relaxed_in": "r²SCAN", "starting_structure": "a calculated one from the Alexandria database"}, "ground_state": {"method": "r²SCAN", "program": "dft", "energy_above_hull_meV_per_atom": 88, "magnetic_order": "antiferromagnetic"}, "notes_on_the_results": {"notes": ["In this calculation it is a metal.", "All of one atom's couplings add up to: Mn +153 meV. In such a sum each counts as positive where it favours this order. The model fades them out between 7 and 14 Å, and each sum is of the faded ones, though the chief couplings are given whole. Pairs that the crystal's symmetry relates have different couplings in this order, which no Heisenberg model on a rigid lattice would give. The couplings are therefore averaged, and then add up to: Mn +161 meV. In the model, parallel spins lie 32 meV per spin above this order, with the structure held.", "Cooled in UppASD, the model ends in a spiral or canted state, 6.0 meV per spin below this order. That gain is 7.0% of the cooled state's energy. In that state the Mn–Mn pairs at 7.87 Å that are opposed in this order have a mean cosine of −0.42, and the Mn–Mn pairs at 8.68 Å that are parallel in this order have a mean cosine of −0.65. That is for the averaged couplings. With those that were calculated, a small turn lowers this order's energy markedly, so a canted state or another order may lie lower.", "In a classical Monte Carlo (UppASD) the cooled state orders at 254 K, against 669 K in mean field. Since that state isn't the collinear order that was calculated, neither of its temperatures is given as a value. Couplings from small turns may not hold so far from the calculated order, so they suggest only that turning some spins would lower it.", "The remaining notes are on the crystal's structure and ground state.", "Another structure of this formula, one built by analogy with a form of CaCo₂Al₉, in space group P6/mmm too, with much the same sites but 9% larger in volume, lies 7 meV per atom below the crystal."]}, "run_times": {"this_property": ["r²SCAN single point (24 atoms, 42 k-points, spin-polarised, light settings): 21 s on 4 vCPUs (Intel Xeon).", "r²SCAN single point with exchange couplings (24 atoms, 216 k-points, spin-polarised): 20 min on 16 vCPUs (AMD EPYC).", "UppASD, classical Heisenberg Monte Carlo temperature scan with the model's ground state (4 spins and 232 couplings per cell, supercells of some thousands of spins): 53 s on 16 vCPUs (AMD EPYC).", "Together these used 5.7 vCPU-hours."]}}